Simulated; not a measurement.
{"formula": "Sr3GeS4", "space_group": "Pmn2_1", "property": "effective masses", "method": {"name": "r²SCAN+rVV10 without spin–orbit coupling or phonons, as the bare bands' conductivity masses, averaged over each edge's carriers at 300 K", "program": "The DFT code and BoltzTraP2 26.3.1", "known_error": "In our tests against HSE06 with spin–orbit coupling, r²SCAN's mean masses were 8% off for the electrons of 12 semiconductors and 13% off for the holes of nine, which were mostly too light."}, "notes": ["A carrier's mass is the harmonic mean over directions.", "The distance to the next band is the least at one k-point, among the states within 0.1 eV of the edge.", "Spin–orbit coupling splits a degenerate valence top, and can make the holes' density-of-states mass lighter.", "Values are capped at 50 mₑ. A heavier mass is only rough, and the interpolation's noise can make it far too light.", "Coordinates of k are in the reciprocal axes of the conventional cell.", "The remaining notes are on the crystal's structure and ground state.", "The gap in r²SCAN+rVV10 is typically 20 to 30% too narrow, by our tests."], "values": {"electron_mass_mₑ": 0.4, "electron_masses_by_direction_mₑ": {"along b": 0.26, "along c": 0.27, "along a": "over 50"}, "electron_density_of_states_mass_mₑ": 1.3, "effective_density_of_conduction_states_at_300_K_per_cm3": 3.9e+19, "conduction_bottom_at": "zone-boundary point k = (0.5, 0.5, 0.5)", "distance_to_the_next_conduction_band_eV": 0.0, "hole_mass_mₑ": 0.68, "hole_masses_by_direction_mₑ": {"along b": 0.49, "along c": 0.5, "along a": 2.7}, "hole_density_of_states_mass_mₑ": 1.2, "effective_density_of_valence_states_at_300_K_per_cm3": 3.3e+19, "valence_top_at": "zone-boundary point k = (0.5, 0.5, 0.5)", "distance_to_the_next_valence_band_eV": 0.0}, "structure": {"cell": {"a": 11.847, "b": 5.963, "c": 5.966}, "sites": [["Sr", "2a", 0, 0.2444, 0], ["Sr", "4b", 0.2499, 0.249, 0.4967], ["Ge", "2a", 0, 0.7767, 0.4672], ["S", "2a", 0, 0.1764, 0.4975], ["S", "2a", 0, 0.7471, 0.068], ["S", "4b", 0.2487, 0.7496, 0.4949]], "relaxed_in": "r²SCAN+rVV10", "starting_structure": "a calculated one from the Alexandria database"}, "ground_state": {"method": "r²SCAN+rVV10", "program": "dft", "energy_above_hull_meV_per_atom": 56, "magnetic_order": "none"}, "notes_on_the_results": {"notes": ["Electrons, whose edge lies at the zone-boundary point k = (0.5, 0.5, 0.5): 0.26 mₑ along b, 0.27 along c and 94 along a, with a harmonic mean of 0.40. Their density-of-states mass, with all bands and valleys, is 1.34 mₑ. Two bands meet at the edge.", "Two bands meet at the valence top."]}, "run_times": {"this_property": ["r²SCAN+rVV10 single point with band energies, 6 runs (16 atoms, 24 k-points): from 15 s (bands at 36 k-points) to 53 s (bands at 320 k-points) on 16 vCPUs (AMD EPYC), summing to 3.8 min.", "BoltzTraP2, band interpolation and Boltzmann transport (16 atoms, 5 bands, 662 irreducible k-points): 13 s on 4 vCPUs (AMD EPYC).", "Together these used 61 vCPU-minutes."]}}